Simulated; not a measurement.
{"formula": "Fe2Ni5Rh", "space_group": "Pbam", "property": "Bader charges", "method": {"name": "r²SCAN, with Bader's analysis of the density", "program": "our DFT code", "known_error": "In our tests on over 100 crystals, our DFT code's and VASP's mean charges of an element differed by 0.01 e in the median, and by about 0.3 e at most, in perchlorates, where our DFT code's match a calculation with all the electrons."}, "notes": ["A Bader charge is not an oxidation state: in a salt it's usually smaller, and in an alloy it also counts how the atoms share the space.", "Our own script averages the atoms' charges, and gives any maximum of the density on a bond between two like atoms of a non-metal or metalloid to those atoms.", "Electrons between the atoms, as in an electride, count as an atom's unless the density has a maximum there.", "The remaining notes are on the crystal's structure and ground state.", "r²SCAN can give a metal moments that are too large, or that the real one lacks, and can choose the wrong order."], "caution": "The crystal's structure or ground state is in some doubt; see the notes after the results.", "values": {"mean_charges_e": {"Fe": 0.57, "Ni": -0.12, "Rh": -0.55}, "mean_basin_volumes_Å3": {"Fe": 10.1, "Ni": 11.1, "Rh": 15.0}}, "structure": {"cell": {"a": 5.073, "b": 10.128, "c": 3.54}, "sites": [["Fe", "4g", 0.2473, 0.1279, 0], ["Ni", "2b", 0, 0, 0.5], ["Ni", "4g", 0.2405, 0.8716, 0], ["Ni", "4h", 0.0066, 0.2478, 0.5], ["Rh", "2d", 0, 0.5, 0.5]], "relaxed_in": "r²SCAN", "starting_structure": "a calculated one from the Alexandria database"}, "ground_state": {"method": "r²SCAN", "program": "our DFT code", "energy_above_hull_meV_per_atom": 0, "magnetic_order": "ferromagnetic"}, "notes_on_the_results": {"notes": ["The remaining notes are on the crystal's structure and ground state.", "The ground state leaves out spin–orbit coupling, which is strong on Rh, and can change or remove the moments, and with them the order and any gap."]}, "run_times": {"this_property": ["Our DFT code, r²SCAN single point with Bader charges (16 atoms, 512 k-points, spin-polarised): 1.9 min on 16 vCPUs (Intel Xeon)."]}}